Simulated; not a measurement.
{"formula": "La3Fe2Si7", "space_group": "Cmmm", "property": "orbital make-up of the electronic states", "method": {"name": "r²SCAN, with Löwdin's projections of the states", "program": "our DFT code", "known_error": "In our tests on 61 crystals, our DFT code and VASP agreed within 0.05 eV on a centre and 1 point on a share nine times in ten, but another choice of orbitals often changes a share by 10 to 60% of itself, and typically moves a centre by 0.1 eV, or by 0.3 for an early metal's d and 0.7 for a metal's p."}, "notes": ["Our DFT code projects the states on free atoms' orbitals, made orthogonal by Löwdin's method, and our own script averages over energy, so counts and shares are approximate.", "A shell's centre is the mean energy of the middle 80% of its filled states, over all its element's atoms, and its marks are the means around their 10% and 90% points. Its count includes its share of the bonds, so a formally empty shell has one too.", "Energies are from the Fermi level, and states are counted down to −12 eV, or −17 for La 5d and Si 3p. A shell may have gaps between its marks, so its centre is a mean and needn't be a level. Weight in a distant band can pull a mark far out, and the centre too.", "Densities of states are of both spins, and are converged to about 5%, except beside narrow peaks and in dips. Those at the Fermi level are averaged over about 0.1 eV, so beside a steep edge they take in its tail.", "The rest of the states lies in shells that aren't named, such as most elements' outer s, or in no orbital, as between the atoms. Most metals' empty p shells aren't projected on, so their neighbours' counts and shares take in part of that weight.", "The d shell of La is wide enough to take in part of the neighbours' states, so its weight in the filled states and at the Fermi level can be too high.", "The f shell of La is empty in the free atom, so its count is mixed in from other states, and its weight in the filled states and at the Fermi level depends much on the projection.", "The remaining notes are on the crystal's structure and ground state.", "r²SCAN puts the magnetic metals Cr, Fe and Co too low in energy beside many of their compounds, so one that has been made can seem unstable, most of all where that element is among its competing phases.", "r²SCAN can give a metal moments that are too large, or that the real one lacks, and can choose the wrong order."], "structure": {"cell": {"a": 4.171, "b": 25.448, "c": 4.283}, "sites": [["La", "2a", 0, 0, 0], ["La", "4j", 0, 0.3158, 0.5], ["Fe", "4i", 0, 0.1263, 0], ["Si", "2c", 0.5, 0, 0.5], ["Si", "4i", 0, 0.2205, 0], ["Si", "4i", 0, 0.4103, 0], ["Si", "4j", 0, 0.0894, 0.5]], "relaxed_in": "r²SCAN", "starting_structure": "a guess, made by putting other elements into a structure that a learned potential had relaxed, and scaling its cell"}, "values": {"filled_shells": {"La 5d": {"electrons_per_atom": 2.5, "centre_eV": -2.96, "lower_mark_eV": -8.1, "upper_mark_eV": -0.5}, "La 4f": {"electrons_per_atom": 0.2, "centre_eV": -1.77, "lower_mark_eV": -5.6, "upper_mark_eV": -0.3}, "Fe 3d": {"electrons_per_atom": 7.0, "centre_eV": -2.13, "lower_mark_eV": -3.9, "upper_mark_eV": -0.5}, "Si 3p": {"electrons_per_atom": 2.7, "centre_eV": -3.03, "lower_mark_eV": -8.3, "upper_mark_eV": -0.9}}, "states_at_the_fermi_level_per_eV_per_atom": 0.38, "mean_states_per_eV_per_atom_in_ranges_from_the_fermi_level": {"−1.5 to 0 eV": 0.66, "−0.3 to 0 eV": 0.48, "0 to 0.3 eV": 0.53, "0 to 1.5 eV": 0.45}, "shares_at_the_fermi_level_percent": {"Fe 3d": 35, "Si 3p": 28, "La 5d": 22, "La 4f": 5, "the rest": 11}, "states_at_the_fermi_level_per_eV_per_atom_of_its_element": {"La 5d": 0.33, "La 4f": 0.073, "Fe 3d": 0.78, "Si 3p": 0.18}}, "ground_state": {"method": "r²SCAN", "program": "our DFT code", "energy_above_hull_meV_per_atom": 156, "magnetic_order": "antiferromagnetic"}, "notes_on_the_results": {"notes": ["Within 1.5 eV of the Fermi level the density of states, per eV and atom and averaged over about 0.1 eV, is highest (0.83) at −1.15 eV. Within 1.5 eV of the Fermi level it is lowest (0.33) at +0.95 eV."]}, "run_times": {"this_property": ["Our DFT code, r²SCAN single point with density of states (24 atoms, 108 k-points, 726-point k-mesh for the density of states, spin-polarised): 3.9 min on 16 vCPUs (AMD EPYC)."]}}